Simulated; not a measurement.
{"formula": "Zr6PdZn", "space_group": "I4/mmm", "property": "plasma frequency and Fermi velocity", "method": {"name": "r²SCAN", "program": "The DFT code and BoltzTraP2 26.3.1", "known_error": "In our tests on 28 metals, its plasma frequencies missed the measured ones by 13% in the median and were mostly too high, most of all in the magnets Fe and FeSn, at 1.7 and 2.6 times the measured."}, "notes": ["BoltzTraP2 interpolated the bands from 5397 irreducible k-points. The sums over the Fermi surface are at 300 K, without spin–orbit coupling. The plasma frequency is Drude's, unscreened. All electrons are taken to have one mean free path λ, which isn't calculated. Correlations that make electrons heavier are left out."], "values": {"plasma_frequency_eV": 2.8, "rms_fermi_velocity_1e5_m_per_s": 3.29, "resistivity_times_mean_free_path_1e-16_ohm_m2": 22.8, "lowest_plasma_frequency_eV": 2.61, "highest_plasma_frequency_eV": 2.9, "resistivity_times_mean_free_path_along_best_axis_1e-16_ohm_m2": 20.5, "resistivity_times_mean_free_path_along_worst_axis_1e-16_ohm_m2": 29.6}, "structure": {"cell": {"a": 4.512, "c": 16.43}, "sites": [["Zr", "4e", 0, 0, 0.2501], ["Zr", "8g", 0, 0.5, 0.1136], ["Pd", "2a", 0, 0, 0], ["Zn", "2b", 0, 0, 0.5]], "relaxed_in": "r²SCAN", "starting_structure": "a calculated one from the Alexandria database"}, "ground_state": {"method": "r²SCAN", "program": "dft", "energy_above_hull_meV_per_atom": 31, "magnetic_order": "none"}, "notes_on_the_results": {"notes": ["The plasma frequency is 2.90 eV in the ab plane and 2.61 along c, with a root mean square of 2.80. On their own k-mesh, these sums have 0.58 states per eV and atom at the Fermi level.", "The resistivity times λ is 20.5 × 10⁻¹⁶ Ω m² in the ab plane and 29.6 along c, with a harmonic mean of 22.8."]}, "run_times": {"this_property": ["r²SCAN single point with band energies (8 atoms, 288 k-points, bands at 48 k-points): 13 s on 4 vCPUs (AMD EPYC).", "r²SCAN single point with band energies, 13 runs (8 atoms, 288 k-points): from 7 s (bands at 157 k-points) to 33 s (bands at 1,799 k-points) on 16 vCPUs (AMD EPYC), summing to 3.5 min.", "BoltzTraP2, band interpolation and Boltzmann transport, 5 runs (8 atoms, 8 bands): from 5 s (48 irreducible k-points) to 34 s (1,885 irreducible k-points) on 4 vCPUs (AMD EPYC), summing to 59 s.", "BoltzTraP2, band interpolation and Boltzmann transport (8 atoms, 8 bands, 5,397 irreducible k-points): 2.1 min on 32 vCPUs (Intel Xeon).", "Together these used 2.1 vCPU-hours."]}}